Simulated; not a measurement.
{"property": "formation energy and charge levels of a defect in a 2D semiconductor or insulator", "host": "monolayer PdSe₂ (pentagonal)", "formula": "PdSe2", "defect": "Zn on a site of Pd", "symbol": "Zn_Pd", "series": ["Atoms on a site of Pd, in monolayer PdSe₂, with what is put in changing", "Monolayers with Zn on the site of a cation, with the host changing"], "method": "Plane-wave PAW DFT in our DFT code, on a free-standing monolayer that repeats only in its plane, with no symmetry and no vibrations. r²SCAN+rVV10 made 67 rough relaxations in a cell of 48 sites at one k-point, from different sites, remade bonds, random moves and net spins, and from the lowest neutral shapes among 120 relaxations in a learned potential. The search had no starts from the learned potential PET-MAD. In 3,051 other cases its starts gave a neutral form over 0.1 eV (4% of a typical gap) below the other first starts' in 1.0%, and such a form of another defect in 2.4%. That test covered only neutral states. r²SCAN+rVV10 relaxed the lowest few at each charge in the main cell of 72 sites at Γ, and HSE06, which has no dispersion here, relaxed the lowest few of those, and each charge's shape at the next. r²SCAN+rVV10 also tried HSE06's lowest. rev-vdW-DF2 relaxed only r²SCAN+rVV10's lowest, or failing that HSE06's. Each of these three functionals has its own lattice, which is held. Forces were brought under 0.025 eV/Å. The charges from −2 to +2 were tried. The screened hybrid is a single point on HSE06's structure. It is r²SCAN with a share of exact exchange that follows the sheet's calculated screening, from 7% at short range to 100% at long range. Spin–orbit coupling is only in the values that name it, which are single points with any moment along the normal. Each listed charge's lowest state in the main cell was tested by our DFT code's search for lower electronic states. A charged cell is corrected to a lone defect by our own form of the dielectric-slab correction (after Komsa and others, Phys. Rev. X 4, 031044), with r²SCAN+rVV10's static polarisabilities and the far atoms' potentials.", "lab_check_and_known_error": "This kind missed its lab check for levels, sites and ionisation energies, and passed it for the type of doping. The levels were measured by tunnelling in Mo and W dichalcogenides on substrates, while these sheets are free, and are themselves uncertain by 0.1 to 0.35 eV. With spin–orbit shifts added, HSE06's one-electron levels missed 21 measured depths by 0.30 eV on average (14% of the gap, against a mark of 10%), mostly by being shallower, and ordered 87% of clearly different pairs rightly. Its charge transition levels missed 12 by 0.29 eV (15%), the screened hybrid's by 0.27 (14%), and both ordered only 55% rightly. HSE06 had the measured type of doping in 24 of 26 cases, and the site, shape or spin in 10 of 14, some of them measured on thicker crystals, and two hosts' ionisation energies missed by 3% on average. Before doubtful measurements were set aside those were 25 of 29, 10 of 15 and, for three hosts, 6%. No formation energy was checked against a measurement. In r²SCAN+rVV10, and mostly in Mo and W dichalcogenides, a cell about twice as large moved formation energies and levels by 0.02 eV on average (under 1% of the mean energy or gap), though a shallow carrier's can move by 0.2. In that functional VASP repeated 49 formation energies to 0.02 eV on average (0.7% of their mean size), and 99 levels to under 0.01 eV (0.3% of the gap). In 59 cases from across this kind, a search with three times the starts found an HSE06 state that was over 0.1 eV lower (4% of a typical gap) at 10 of 195 charges, by up to 0.85 eV, though at none in a Mo or W dichalcogenide.", "definitions": "A defect counts as named while its guests stay near their sites and no other atom leaves its own by most of a bond. Other defects of the same atoms, such as swaps, weren't searched in full. Charge transition levels are thermodynamic, between the lowest shapes and spins found at each charge, and include the weakly screened energy of charging a sheet in vacuum. Of the band gaps, only the screened hybrid's and G₀W₀'s have that energy too, so a level just beyond another method's edge (a negative depth) can be inside a free sheet's gap. The screened hybrid's depths can be a few tenths of an eV too large, as its gap is mostly wider than G₀W₀'s and lacks spin–orbit coupling. A substrate or a dielectric would narrow the gap, and make donors and acceptors shallower. A carrier spreads over the cell if its mean weight on the outer half of the atoms is over 60% of that on all. A charge that is only such a carrier isn't counted, and a method that doesn't hold a charge has no value for its levels. A defect that is positive at mid-gap acts as a donor, and one that is negative as an acceptor, while a neutral one may still be a deep trap. There two charges are given where a level lies within 0.1 eV, and a neutral defect's spread carrier counts as given up. The screening length is 2π times the in-plane polarisability. One-electron levels are Kohn–Sham eigenvalues above that method's valence band, aligned by the far atoms with no charge correction. They're among the ten bands on either side of the last filled one, less those that spread over the cell. Without spin or spin–orbit coupling each holds two electrons. HSE06's solid reservoirs have r²SCAN+rVV10's cells, which are scaled to its own minimum unless they hold layers, chains or molecules. In a limit that is rich in one of the host's elements, the monolayer sets the other's, and no further compound is considered. A method in which the monolayer is unstable against its elements has no such limits. Heights count from the bent sheet, and nearest atoms are in Å from the defect's middle, with z along the normal. Moments are Hirshfeld's. A small v is a vacancy.", "notes": ["HSE06 suits metals poorly, so its formation energies that rest on metallic Pd are less sure, though the levels don't rest on that. In HSE06, r²SCAN+rVV10 and rev-vdW-DF2 that metal has a cohesion of about 3.0, 4.4 and 4.0 eV an atom.", "At the charge +2, HSE06 didn't hold a further hole at the defect.", "In HSE06 the level to the charge -2 lies well inside the conduction band, and isn't listed.", "In the screened hybrid the charge -1 is stable over less than 0.15 eV, which is within the method's error."], "host_values": {"lattice_constants_Å": {"HSE06": [5.681, 5.846], "r²SCAN+rVV10": [5.642, 5.846], "rev-vdW-DF2": [5.678, 5.882]}, "bonds_in_HSE06_Å": {"Se–Se": [2.37], "Pd–Se": [2.43, 2.44]}, "band_gap_eV": {"HSE06": 2.21, "screened hybrid": 2.8, "r²SCAN+rVV10": 1.61, "rev-vdW-DF2": 1.39, "r²SCAN+rVV10 with spin–orbit coupling": 1.6, "G₀W₀ from r²SCAN, on HSE06's structure": 2.54}, "valence_band_from_the_vacuum_eV": {"HSE06": -5.97, "screened hybrid": -6.3, "r²SCAN+rVV10": -5.61, "rev-vdW-DF2": -5.6, "r²SCAN+rVV10 with spin–orbit coupling": -5.61}, "static_screening_length_in_r²SCAN+rVV10_Å": 28.5, "formation_energy_eV_per_formula_unit": {"HSE06": -1.3, "r²SCAN+rVV10": -0.51, "rev-vdW-DF2": -0.38}}, "formation_energy_when_neutral_eV": {"from hcp Zn and fcc Pd": {"HSE06": 0.64, "r²SCAN+rVV10": 0.34, "rev-vdW-DF2": 0.37}, "on the two limits": "They are lower bounds, since a guest's own compounds with the host's elements may form first, which can raise them by several eV.", "Se-rich, with Zn from hcp Zn": {"HSE06": -0.66, "r²SCAN+rVV10": -0.16, "rev-vdW-DF2": -0.01}, "Pd-rich, with Zn from hcp Zn": {"HSE06": 0.64, "r²SCAN+rVV10": 0.34, "rev-vdW-DF2": 0.37}}, "charge_with_the_Fermi_level_at_mid_gap": {"HSE06": "0", "screened hybrid": "0", "r²SCAN+rVV10": "0", "rev-vdW-DF2": "0"}, "charges_stable_within_the_gap": {"HSE06": [0], "screened hybrid": [1, 0, -1]}, "charge_transition_levels": [{"transition": "(+1/0)", "from_the_vacuum_eV": {"HSE06": -6.19, "screened hybrid": -6.14, "r²SCAN+rVV10": -5.95, "rev-vdW-DF2": -5.94, "r²SCAN+rVV10 with spin–orbit coupling": -5.95}, "above_the_valence_band_eV": {"HSE06": -0.22, "screened hybrid": 0.16, "r²SCAN+rVV10": -0.34, "rev-vdW-DF2": -0.34, "r²SCAN+rVV10 with spin–orbit coupling": -0.34}, "below_the_conduction_band_eV": {"HSE06": 2.43, "screened hybrid": 2.65, "r²SCAN+rVV10": 1.95, "rev-vdW-DF2": 1.74, "r²SCAN+rVV10 with spin–orbit coupling": 1.95}}, {"transition": "(0/-1)", "caution": "Some of these results are doubtful; see the notes after them.", "from_the_vacuum_eV": {"HSE06": -3.41, "screened hybrid": -3.55, "r²SCAN+rVV10": -3.56, "r²SCAN+rVV10 with spin–orbit coupling": -3.57}, "above_the_valence_band_eV": {"HSE06": 2.56, "screened hybrid": 2.75, "r²SCAN+rVV10": 2.05, "r²SCAN+rVV10 with spin–orbit coupling": 2.04}, "below_the_conduction_band_eV": {"HSE06": -0.35, "screened hybrid": 0.05, "r²SCAN+rVV10": -0.44, "r²SCAN+rVV10 with spin–orbit coupling": -0.44}, "notes_on_the_results": {"caution": ["At the charge -1 the carrier is lower when spread over the cell in r²SCAN+rVV10, where a higher state that holds it is counted."]}}], "agreement_of_the_methods": "HSE06, r²SCAN+rVV10 and rev-vdW-DF2 agree on the sign of the formation energy from the elements, and span 0.30 eV, or 47% of the largest. HSE06, screened hybrid, r²SCAN+rVV10 and rev-vdW-DF2 agree on its charge at mid-gap. From the vacuum, the 4 functionals' (+1/0) levels span 0.25 eV, or 11% of HSE06's gap. From the vacuum, the 3 functionals' (0/-1) levels span 0.15 eV, or 7% of HSE06's gap.", "states": [{"charge": 1, "method": "HSE06", "net_spin_μB": 1, "structure": "One Zn lies on a site of Pd, with 4 Se at 2.49 (×2) and 2.54 (×2) Å.", "largest_moments_μB": ["Se 0.16", "Se 0.16", "Se 0.14", "Se 0.14"], "Bader_charges_e": ["Zn +0.82"], "one_electron_levels_in_the_gap_eV": {"HSE06": ["2.07: up, empty, 56% on Se, 43% on Pd", "2.15: up, empty, 62% on Se, 37% on Pd", "0.26: down, empty, 81% on Se, 15% on Pd, 5% on Zn", "2.09: down, empty, 56% on Se, 43% on Pd", "2.17: down, empty, 63% on Se, 36% on Pd"], "r²SCAN+rVV10 with spin–orbit coupling": ["0.01: empty", "1.50 (×2): empty", "1.54 (×2): empty"]}, "charge_correction_eV": 0.68, "nearest_atoms": ["Zn 0.00 0.00 0.01", "Se 0.60 -2.29 -0.77", "Se -0.60 2.29 0.80", "Se 2.29 0.72 -0.83", "Se -2.29 -0.72 0.85", "Se -3.45 0.69 -0.64", "Se 3.46 -0.70 0.66", "Se 0.62 3.63 -0.71", "Se -0.62 -3.63 0.73"]}, {"charge": 0, "method": "HSE06", "net_spin_μB": 0, "structure": "One Zn lies on a site of Pd, with 4 Se at 2.52 (×2) and 2.58 (×2) Å. The sheet bends by 0.2 Å across the cell.", "Bader_charges_e": ["Zn +0.86"], "one_electron_levels_in_the_gap_eV": {"HSE06": ["0.14: filled, 81% on Se, 15% on Pd"], "r²SCAN+rVV10 with spin–orbit coupling": ["0.14 (×2): filled"]}, "nearest_atoms": ["Zn 0.00 0.00 -0.01", "Se -0.59 2.30 0.84", "Se 0.59 -2.30 -0.86", "Se -2.27 -0.75 0.98", "Se 2.27 0.75 -0.98", "Se -3.43 0.67 -0.53", "Se 3.43 -0.67 0.52", "Se -0.59 -3.62 0.71", "Se 0.60 3.62 -0.73"]}, {"charge": -1, "method": "HSE06", "net_spin_μB": 1, "structure": "One Zn lies 0.13 Å along the normal and 0.19 Å sideways from a site of Pd, with 4 Se at 2.42, 2.56, 2.58 and 2.62 Å. Of the host's atoms, these have drawn apart: Se–Se from 2.37 to 2.93 Å. The sheet bends by 0.3 Å across the cell.", "largest_moments_μB": ["Se 0.44", "Se 0.41"], "Bader_charges_e": ["Zn +0.85"], "one_electron_levels_in_the_gap_eV": {"HSE06": ["0.06: up, filled, 71% on Se, 29% on Pd", "0.35: up, filled, 81% on Se, 14% on Pd, 5% on Zn", "1.22: up, filled, 85% on Se, 14% on Pd", "0.09: down, filled, 71% on Se, 28% on Pd", "0.40: down, filled, 80% on Se, 14% on Pd, 6% on Zn"], "r²SCAN+rVV10 with spin–orbit coupling": ["0.07: filled", "0.32: filled", "0.37: filled", "1.11: filled"]}, "charge_correction_eV": 0.68, "nearest_atoms": ["Zn 0.00 0.00 0.24", "Se 2.30 0.85 -0.69", "Se -1.97 -0.75 1.42", "Se -0.61 2.42 0.81", "Se 0.71 -2.23 -0.82", "Se -3.36 0.85 -0.61", "Se 3.57 -0.59 0.68", "Se -0.37 -3.53 0.83", "Se 0.72 3.73 -0.65"]}], "lowest_neutral_shapes_of_the_search": [{"method": "r²SCAN+rVV10, roughly, in the small cell", "above_the_lowest_eV": 0.0, "net_spin_μB": 0, "structure": "One Zn lies on a site of Pd, with 4 Se at 2.51 (×2) and 2.59 (×2) Å. The sheet bends by 0.2 Å across the cell."}, {"method": "r²SCAN+rVV10, roughly, in the small cell", "above_the_lowest_eV": 0.59, "net_spin_μB": 0, "structure": "One Se lies 0.60 Å outwards and 1.06 Å sideways from a site of Se, with 1 Se at 2.38 Å, 1 Pd at 2.49 Å and 1 Zn at 2.54 Å. From it, that site's other neighbours are 1 Pd at 3.75 Å. One Zn lies 0.45 Å along the normal and 0.32 Å sideways from a site of Pd, with 4 Se at 2.52 (×3) and 2.54 Å. From it, that site's other neighbours are 1 Se at 3.40 Å. Those two sites are 3.58 Å apart. Of the host's atoms, these have drawn together: Pd–Se from 3.58 to 2.49 Å. The sheet bends by 0.3 Å across the cell."}], "run_times": ["r²SCAN+rVV10 single point in our DFT code (48 atoms): 26 s on 4 vCPUs (AMD EPYC).", "r²SCAN+rVV10 rough relaxations of the search, up to eight in turn, in our DFT code, 15 runs (48 atoms): 107 to 3,127 s each on 4 vCPUs (AMD EPYC 9755).", "relaxations with a learned potential, and not DFT (48 atoms): 5 s on one shared H100.", "r²SCAN+rVV10 single point in our DFT code, 6 runs (72 atoms): 30 to 136 s each on 16 vCPUs (AMD EPYC, AMD EPYC 9755, Intel Xeon 6975P-C).", "r²SCAN+rVV10 relaxation in our DFT code, 8 runs (72 atoms): 112 to 358 s each on 16 vCPUs (AMD EPYC 9755).", "HSE06 single point in our DFT code (72 atoms): 16 s on one H200.", "HSE06 relaxation in our DFT code, 10 runs (72 atoms): 16 to 28 s each on one H100.", "HSE06 search for a lower electronic state in our DFT code, 5 runs (72 atoms): 26 to 358 s each on one H100.", "r²SCAN+rVV10 search for a lower electronic state in our DFT code, 4 runs (72 atoms): 264 to 383 s each on 16 vCPUs (AMD EPYC 9755).", "screened hybrid single point in our DFT code (72 atoms): 26 s on one H200.", "screened hybrid single point with a search for a lower electronic state in our DFT code, 4 runs (72 atoms): 36 to 86 s each on one H100.", "rev-vdW-DF2 single point in our DFT code (72 atoms): 23 s on 16 vCPUs (AMD EPYC).", "rev-vdW-DF2 relaxation with a search for a lower electronic state in our DFT code, 4 runs (72 atoms): 133 to 559 s each on 16 vCPUs (AMD EPYC 9755, Intel Xeon Platinum 8375C).", "r²SCAN+rVV10 spin–orbit single point in our DFT code (72 atoms): 11 s on one H200.", "r²SCAN+rVV10 spin–orbit single point with a search for a lower electronic state in our DFT code, 4 runs (72 atoms): 16 to 27 s each on one H100."]}